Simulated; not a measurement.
{"formula": "BiSbTe3", "space_group": "P2/m", "property": "Seebeck coefficient against doping and temperature", "of": {"carriers": "holes"}, "method": {"name": "Boltzmann equation at a constant relaxation time, on HSE06's bands with spin–orbit coupling, as our own script fitted them to its levels and r²SCAN's", "program": "The DFT code and BoltzTraP2 26.3.1", "known_error": "In our tests on five undoped semimetals at 300 K, it had the wrong sign in two, and missed the measured coefficients by 8 to 79 μV/K, while it gave another, Fe₂VAl, a false gap of about 1 eV. In later tests with the DFT code on ScAs and WSi₂, whose bands overlap by over 1 eV, it had the right signs, and missed their small coefficients by up to 7 μV/K. In our tests on 16 doped crystals with gaps under 1 eV in r²SCAN, it missed 66 measured coefficients by 20 μV/K in the median, and nine in ten by under 70. Our checks add no k-points between the lines that a note describes, so a value can occasionally be off by several times what they show, above all where many bands cross near an edge, as in a supercell."}, "notes": ["Each mass is that of one parabolic band with as many holes and the same conductivity or Seebeck coefficient. Those are of the holes alone, and count the undoped crystal's own among them.", "The values without an axis are for grains of all orientations side by side. In so low a symmetry the axes are the conductivity's principal ones, which are found anew at each doping and temperature.", "While one sign of carrier conducts, the coefficient depends on how the relaxation time changes with energy, and not on its length. The second set of values has scattering in proportion to the density of states, which in doped crystals missed measurements by more, nearly always falling short, and sometimes had the wrong sign.", "The highest power factor is sought among the dopings of 10¹⁷ to 10²¹ per cm³ that give the coefficient the carriers' own sign, and leave the Fermi level within 0.5 eV of the gap.", "Doping only moves the Fermi level in the static crystal's bands, which is crude at 10²¹ per cm³. Phonon drag and polarons are left out, and whether the crystal can be so doped or so heated isn't calculated.", "The remaining notes are on the crystal's structure and ground state.", "The ground state's two gaps alone don't show whether spin–orbit coupling has inverted the bands.", "Without spin–orbit coupling, the gap in r²SCAN+rVV10 of a compound of Pb, Bi or Po can be far wider than the real one, as it is in PbTe and Bi₂Te₃.", "With spin–orbit coupling a gap in r²SCAN+rVV10 is usually too narrow, unless the bands are inverted, so it needn't be nearer the real one than the gap without."], "caution": "Some of these results are doubtful; see the notes after them.", "structure": {"cell": {"a": 7.521, "b": 4.338, "c": 10.715, "beta": 103.49}, "sites": [["Bi", "2m", 0.3964, 0, 0.1946], ["Sb", "2n", 0.1015, 0.5, 0.8087], ["Te", "1a", 0, 0, 0], ["Te", "1e", 0.5, 0.5, 0], ["Te", "2m", 0.207, 0, 0.6467], ["Te", "2n", 0.2762, 0.5, 0.3593]], "relaxed_in": "r²SCAN+rVV10", "starting_structure": "an ordered model of a disordered alloy, made by putting other elements into a structure from the Materials Project or the Crystallography Open Database and relaxing it with the learned potential PET-OMat"}, "values": {"net_doping_per_cm3": [1e+18, 1e+19, 1e+20, 1e+21], "seebeck_coefficient_microvolt_per_K": {"300 K": [246, 261, 108, 31], "600 K": [52, 147, 176, 61], "900 K": [31, 60, 181, 91]}, "seebeck_coefficient_with_scattering_by_density_of_states_microvolt_per_K": {"300 K": [38, 163, 47, -14], "600 K": [-102, -46, 88, -3], "900 K": [-99, -92, 17, 13]}, "seebeck_coefficient_by_axis_microvolt_per_K": {"best conducting": {"300 K": [222, 257, 106, 28], "600 K": [23, 121, 170, 60], "900 K": [5, 33, 165, 91]}, "second": {"300 K": [227, 264, 109, 30], "600 K": [26, 125, 174, 54], "900 K": [8, 37, 172, 81]}, "third": {"300 K": [361, 266, 114, 39], "600 K": [253, 281, 191, 72], "900 K": [212, 229, 232, 106]}}, "conductivity_over_relaxation_time_1e18_per_ohm_m_s": {"300 K": [0.36, 1.9, 15, 65], "600 K": [2.5, 2.8, 12, 61], "900 K": [6.1, 6.1, 11, 56]}, "conductivity_over_relaxation_time_by_axis_1e18_per_ohm_m_s": {"best conducting": {"300 K": [0.49, 2.5, 18, 75], "600 K": [3.5, 3.8, 14, 71], "900 K": [8.2, 8.2, 13, 65]}, "second": {"300 K": [0.43, 2.3, 17, 74], "600 K": [3.2, 3.5, 14, 70], "900 K": [7.8, 7.8, 13, 63]}, "third": {"300 K": [0.17, 1.1, 8.2, 45], "600 K": [0.91, 1.3, 6.8, 42], "900 K": [2.2, 2.4, 6.1, 39]}}, "undoped_seebeck_coefficient_microvolt_per_K": {"300 K": 78, "600 K": 40, "900 K": 28}, "undoped_seebeck_coefficient_with_scattering_by_density_of_states_microvolt_per_K": {"300 K": -104, "600 K": -107, "900 K": -100}, "undoped_seebeck_coefficient_by_axis_microvolt_per_K": {"best conducting": {"300 K": 45, "600 K": 11, "900 K": 2}, "second": {"300 K": 46, "600 K": 13, "900 K": 5}, "third": {"300 K": 297, "600 K": 247, "900 K": 210}}, "undoped_conductivity_over_relaxation_time_1e18_per_ohm_m_s": {"300 K": 0.3, "600 K": 2.5, "900 K": 6.1}, "undoped_conductivity_over_relaxation_time_by_axis_1e18_per_ohm_m_s": {"best conducting": {"300 K": 0.41, "600 K": 3.5, "900 K": 8.2}, "second": {"300 K": 0.36, "600 K": 3.2, "900 K": 7.8}, "third": {"300 K": 0.11, "600 K": 0.88, "900 K": 2.1}}, "undoped_carriers_of_each_sign_per_cm3": {"300 K": 7.9e+17, "600 K": 9.2e+18, "900 K": 2.8e+19}, "fermi_level_below_the_valence_band_top_eV": {"300 K": [-0.06, 0.0, 0.08, 0.29], "600 K": [-0.09, -0.07, 0.04, 0.27], "900 K": [-0.12, -0.11, -0.01, 0.25]}, "conductivity_mass_in_electron_masses": {"300 K": [0.14, 0.15, 0.19, 0.44], "600 K": [0.21, 0.22, 0.25, 0.46], "900 K": [0.29, 0.3, 0.32, 0.51]}, "seebeck_mass_in_electron_masses": {"300 K": [0.75, 0.78, 0.86, 1.0], "600 K": [0.86, 0.86, 0.89, 1.0], "900 K": [0.94, 0.94, 0.95, 1.1]}, "highest_power_factor_over_relaxation_time_1e10_W_per_m_K2_s": {"300 K": 19, "600 K": 37, "900 K": 54}, "doping_at_that_power_factor_per_cm3": {"300 K": 5e+19, "600 K": 1e+20, "900 K": 4e+20}, "seebeck_coefficient_at_that_power_factor_microvolt_per_K": {"300 K": 150, "600 K": 152, "900 K": 139}, "gap_of_these_bands_eV": 0.12}, "ground_state": {"method": "r²SCAN+rVV10", "program": "dft", "energy_above_hull_meV_per_atom": 0, "magnetic_order": "none"}, "notes_on_the_results": {"notes": ["The bands are r²SCAN's, corrected by a fit to HSE06's own levels at 36 k-points. Near the edges the fit misses a point that is left out of it by about 4 meV, on average.", "The bands have a gap of 0.12 eV, against a gap of 0.10 eV in r²SCAN with spin–orbit coupling. A narrow gap or an overlap can change much with the method, and these results with it. HSE06 was made self-consistent on a thin k-mesh, which can widen a narrow gap by about 0.05 eV.", "Within 0.3 eV of their top, the valence bands have maxima at a point near k = (0.08, 0.08, −0.39) (4 valleys), at a point near k = (0.19, 0, 0.33) (2 valleys, 0.01 eV lower) and at the zone-boundary point k = (0.5, 0, −0.5) (one valley, 0.14 eV lower). Here k is in the reciprocal axes of the conventional cell. Valleys with a barrier of under 15 meV between them count as one. Where two bands cross, the interpolation can make the crossing look like a valley.", "The sums count the calculated bands' states within 1.2 eV of the band edges, with BoltzTraP2's limit on the Fermi function's argument (fd._FD_XMAX) set to 60. For the second set, our script finds the mean squared velocity at each energy in bins of 0.005 meV, on up to eight randomly shifted k-meshes.", "BoltzTraP2 interpolated the bands from 2,556 k-points that symmetry leaves distinct, and misses further points near the edges by about 1 meV. The crystal's lattice planes lie up to 10.4 Å apart, so each k-point near a band edge was put on a line of 12 across the zone, at right angles to those planes. As a check, the sums were repeated with lines of half as many, and with a Fourier series that is smoother from one line to the next, and on a coarser mesh of the interpolated bands, each time with other random shifts. That changes the given tables of Seebeck coefficients and conductivities by 2% or less, with a coefficient's size taken as at least 86 μV/K and at most 500.", "The undoped crystal's own electrons and holes change the coefficient by 10 μV/K or more up to 10¹⁸ per cm³ at 300 K, up to 10¹⁹ at 600 K and up to 10²⁰ at 900 K, and the second set's often at heavier doping and lower temperature too. Those values hang on the gap, and on giving electrons and holes the same relaxation time.", "The undoped values hang on the gap, and the coefficient above all on the assumption that electrons and holes have the same relaxation time. At 300, 600 and 900 K the two sets disagree even in its sign, so the bands alone don't settle it."]}, "run_times": {"this_property": ["r²SCAN single point, 2 runs (10 atoms): 9 s (30 k-points) and 19 s (120 k-points) on 4 vCPUs (AMD EPYC).", "r²SCAN single point with band energies (10 atoms, 72 k-points, bands at 124 k-points): 15 s on 16 vCPUs (AMD EPYC).", "r²SCAN single point with band energies, 2 runs (10 atoms, 72 k-points): 15 s (bands at 11 k-points) and 20 s (bands at 33 k-points) on 4 vCPUs (AMD EPYC).", "r²SCAN+SOC single point with band energies, 32 runs (10 atoms, 60 k-points): from 16 s (bands at 13 k-points) to 2.5 min (bands at 94 k-points) on 16 vCPUs, summing to 33 min.", "Gaussian-process model of a hybrid's correction to the bands, 3 runs: 2 s each on 4 vCPUs (AMD EPYC), summing to 6 s.", "HSE06+SOC single point with band energies, 2 runs (10 atoms, 12 k-points, light settings): 2.1 min (bands at 12 k-points) and 2.1 min (bands at 18 k-points) on 32 vCPUs (AMD EPYC).", "BoltzTraP2, band interpolation and Boltzmann transport, 2 runs (10 atoms, 9 bands, 2,556 irreducible k-points): 92 s to 2.4 min each on 16 vCPUs (AMD EPYC).", "BoltzTraP2, band interpolation and Boltzmann transport, 2 runs (10 atoms, 9 bands): 57 s (2,556 irreducible k-points) and 1.7 min (2,223 irreducible k-points) on 4 vCPUs (AMD EPYC).", "BoltzTraP2, band interpolation and search for valleys (10 atoms, 9 bands, 689 irreducible k-points): 21 s on 4 vCPUs (AMD EPYC).", "Together these used 13 vCPU-hours."]}}